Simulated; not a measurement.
{"film": "amorphous LaAlO₃", "guest": "Ru", "method": "Plane-wave PAW DFT in our DFT code, at Γ, in fixed periodic cells with one added atom of the guest. Many starts were proposed by a learned potential, and r²SCAN found every structure here, with a cutoff of 330 eV, coarse grids and a held total spin. Energies are single points at those structures, with a free spin and the program's search for lower electronic states, in r²SCAN, r²SCAN+rVV10 and PBEsol at 570 eV, and in HSE06 and DD-PBE0 at 510 eV. (The cutoffs are smooth, and the program's warnings quote their upper ends, 10% higher.) Another method may prefer another site, spin or path than r²SCAN's. DD-PBE0 is PBE0 with 1/ε∞ of exact exchange, here 0.29. A full shell with a wide gap was tested for a magnetic state only in r²SCAN. There is no spin–orbit coupling, and no thermal or zero-point term. A cell's highest filled and lowest empty Kohn–Sham levels are given where they lie at the guest, shifted for its images, which can put them outside the gap.", "cells": "The film is modelled by 6 periodic cells, with no surface, which were chosen from 8 for a low energy and a wide gap. First the learned potential PET-MAD-S 1.6 quenched them from the melt at a median rate of about 60 K/ps, with springs to keep hot anions from pairing. r²SCAN, in an earlier build of our DFT code, then aged each by keeping whichever of over 100 local disturbances lowered it, and r²SCAN+rVV10 relaxed it to zero stress. This record uses 2 of them.", "check_against_measurements": "We found no measured energy of solution or charge level to check these against. Ten ions' bonds in silica, two silicate glasses and As₂Se₃ were a mean of 3.7% from those in X-ray absorption, and mostly too long, which missed our mark of 3%. The measured ions have compensating charges nearby, which these lack, and six are in a glass of another composition.", "known_errors": "Cells scatter by a median 0.14 eV, and in 10 trials another seed's first search moved the stablest energy by a mean of 0.15 eV (each about 6% of a typical one), and at worst by 0.65 eV. In cells four times as large, 9 energies at charge +1 moved by a mean of 0.02 eV (about 1%), 16 at +2 by 0.10 eV (2%), and 10 at higher charges by 0.25 eV (5%), and at worst by 0.53 eV. About a tenth of charged sites have a potential that is centred away from the guest, and can be further off. VASP's r²SCAN, at the same structures, differed from 21 energies of solution by a mean of 0.04 eV (1.5%). A search twice as hard found a site over 0.1 eV lower for 16 of 81 charges, and ended that much higher for 3. Real films have rarer and deeper sites, and other defects, than a few small cells do, and their density may differ.", "film_alone": {"atoms_in_a_cell": {"Al": 21, "La": 21, "O": 63}, "density_g_per_cm3": 4.99, "r²SCAN_permittivity_at_Γ_as_a_median_of_three_cells": {"static": 16.14, "optical": 3.48}, "gap_at_Γ_eV": {"r²SCAN": 4.15, "r²SCAN+rVV10": 4.06, "PBEsol": 3.61, "HSE06": 5.2, "DD-PBE0": 6.3}}, "definitions": "An energy of solution is that of moving one atom from its own crystal (hcp Ru, relaxed in each semilocal method on a dense mesh), or from the vacuum, to the lowest site found in a cell. Any electrons go to or from the middle of that method's gap. A real contact sets another Fermi level, and each eV higher adds the charge × 1 eV, so a negative energy needn't mean that the metal dissolves. A charge is the whole cell's, and needn't be the guest's oxidation state. Its images are corrected by Kumagai and Oba's scheme. Charges from −1 to +4 were tried. A learned potential relaxed over 100 starts in a cell, in its voids and its bonds, and at each charge r²SCAN relaxed the lowest few and some others. In cell 1 r²SCAN also started from low sites found there for Fe, Zn and Sn. In cell 2 r²SCAN also started from low sites found there for Mg, Ti and Pt. The guest replaces no atom, so a slow reaction with the film could end lower. A charge has values only if r²SCAN leaves no loose electron, hole or spin in the film in at least half of the cells, though the film's own bonds may take up or give a pair of electrons. A level under 0 or over the gap lies in a band. Two of the film's atoms count as bonded up to 0.33 Å over their covalent radii's sum, unless both are Si, Ge, B or P and they share two or more N, O or C neighbours. A bond is listed as broken or made only if their distance also changes by over 0.5 Å, and a metal's contacts with metals, Si or Ge aren't listed.", "stablest_charge_at_mid-gap": {"r²SCAN": "+2", "r²SCAN+rVV10": "+2", "PBEsol": "+2", "HSE06": "+2", "DD-PBE0": "+2"}, "its_mean_energy_of_solution_eV": {"from_its_crystal": {"r²SCAN": 2.39, "r²SCAN+rVV10": 2.22, "PBEsol": 2.99}, "from_the_free_atom": {"r²SCAN": -3.88, "r²SCAN+rVV10": -4.45, "PBEsol": -4.78, "HSE06": -3.52, "DD-PBE0": -3.64}}, "references'_moments_μB": {"the_free_atom": 4.0}, "mean_charge_levels_over_the_valence_edge_eV": {"r²SCAN": {"+4/+3": 0.87, "+3/+2": 1.54, "+2/+1": 2.36, "+1/0": 2.89, "0/−1": 3.21}, "r²SCAN+rVV10": {"+4/+3": 0.84, "+3/+2": 1.54, "+2/+1": 2.36, "+1/0": 2.9, "0/−1": 3.18}, "PBEsol": {"+4/+3": 1.12, "+3/+2": 1.34, "+2/+1": 1.89, "+1/0": 2.27, "0/−1": 2.91}, "HSE06": {"+4/+3": 1.59, "+3/+2": 2.16, "+2/+1": 3.05, "+1/0": 3.66, "0/−1": 3.95}, "DD-PBE0": {"+4/+3": 2.09, "+3/+2": 2.75, "+2/+1": 3.71, "+1/0": 4.36, "0/−1": 4.59}}, "methods_agree_on": {"the_stablest_charge": true, "the_sign_from_its_crystal": true, "the_sign_from_the_free_atom": true}, "by_charge": {"−1": {"mean_from_its_crystal_eV": {"r²SCAN": 4.62, "r²SCAN+rVV10": 4.56, "PBEsol": 4.64}, "mean_from_the_free_atom_eV": {"r²SCAN": -1.65, "r²SCAN+rVV10": -2.11, "PBEsol": -3.13, "HSE06": -0.66, "DD-PBE0": -0.42}, "r²SCAN_lowest_sites": {"cell 1": {"from_its_crystal_eV": 4.99, "charge_correction_in_that_eV": 0.14, "film's_bonds_changed": {"broken": {"La–O": 1}, "made": {"La–O": 1}}, "neighbours_Å": "O 2.08, O 2.14, O 2.43, Al 2.55, La 2.82", "guest's_Bader_charge_e": -0.53, "cell's_moment_μB": 1.0, "guest's_Hirshfeld_moment_μB": 0.8, "highest_filled_level": {"over_the_film's_valence_edge_eV": 2.26, "share_on_the_guest": 0.7}, "lowest_empty_level": {"over_the_film's_valence_edge_eV": 3.93, "share_on_the_guest": 0.55}, "atoms_within_3.6_Å_of_the_guest_xyz": "O -1.70 0.04 -1.20; O 1.50 -0.23 1.51; O 1.69 0.66 -1.61; Al 0.29 0.81 2.40; Al 1.93 -1.62 0.46; La -2.08 1.88 0.32; O 1.49 -2.29 -1.14; La 2.57 1.53 0.24; La -0.29 1.05 -2.85; Al -2.68 -1.35 -0.83; Al 2.33 -0.95 -2.04; O -1.40 1.40 2.67; O 3.35 -0.88 -0.28; O 1.24 2.34 2.40"}, "cell 2": {"from_its_crystal_eV": 4.24, "charge_correction_in_that_eV": 0.1, "film's_bonds_changed": {"broken": {"La–O": 1}, "made": {"La–O": 1}}, "neighbours_Å": "O 2.00, O 2.10, La 2.97, Al 3.20, La 3.47", "guest's_Bader_charge_e": -0.44, "cell's_moment_μB": 1.0, "guest's_Hirshfeld_moment_μB": 0.91, "highest_filled_level": {"over_the_film's_valence_edge_eV": 2.84, "share_on_the_guest": 0.68}, "lowest_empty_level": {"over_the_film's_valence_edge_eV": 3.96, "share_on_the_guest": 0.65}, "atoms_within_3.6_Å_of_the_guest_xyz": "O -1.59 -0.64 -1.03; O 1.88 0.78 0.52; Al -0.54 -1.19 -2.39; Al 2.39 -0.80 1.14; La 1.96 1.04 -1.97; La 0.51 2.88 0.91; O 1.34 -1.67 2.28; O -2.85 1.08 0.87; O -0.51 1.71 2.62; Al -1.99 0.84 2.36; La -2.37 1.71 -1.32; O -0.06 -2.86 -1.93; O -0.27 1.72 -2.98; La 0.49 -3.37 0.69; La -3.13 -1.68 0.51; O 2.90 -2.13 0.08"}}}, "0": {"mean_from_its_crystal_eV": {"r²SCAN": 3.48, "r²SCAN+rVV10": 3.41, "PBEsol": 3.54}, "mean_from_the_free_atom_eV": {"r²SCAN": -2.79, "r²SCAN+rVV10": -3.26, "PBEsol": -4.23, "HSE06": -2.01, "DD-PBE0": -1.86}, "r²SCAN_lowest_sites": {"cell 1": {"from_its_crystal_eV": 3.72, "film's_bonds_changed": {"broken": {"La–O": 1}, "made": {"La–O": 1}}, "neighbours_Å": "O 2.13, O 2.15, O 2.20, O 2.23, La 2.53, La 2.97", "guest's_Bader_charge_e": 0.27, "cell's_moment_μB": 0, "highest_filled_level": {"over_the_film's_valence_edge_eV": 2.18, "share_on_the_guest": 0.68}, "atoms_within_3.6_Å_of_the_guest_xyz": "O 1.01 0.77 1.71; O 1.98 -0.82 -0.15; O -1.97 0.93 0.27; O -1.26 -0.99 -1.55; La -0.73 -2.31 0.73; Al -2.40 0.34 -1.32; Al 2.13 -0.83 1.70; La -0.49 2.73 1.07; La 2.26 0.94 -1.76; O 0.46 2.83 -1.16; O 0.96 -2.01 2.44; O -2.09 -1.00 2.41; La -0.30 0.04 3.58; O -2.04 1.61 -2.49"}, "cell 2": {"from_its_crystal_eV": 3.24, "film's_bonds_changed": {"broken": {"La–O": 1}, "made": {"La–O": 1}}, "neighbours_Å": "O 2.07, O 2.15, O 2.19, O 2.24, Al 2.41, La 2.67, La 2.92", "guest's_Bader_charge_e": 0.15, "cell's_moment_μB": 0, "highest_filled_level": {"over_the_film's_valence_edge_eV": 2.52, "share_on_the_guest": 0.7}, "atoms_within_3.6_Å_of_the_guest_xyz": "O -0.72 -1.06 -1.63; O 2.14 0.03 -0.21; O -2.15 0.29 0.25; O 0.07 1.04 1.98; Al -1.48 0.19 1.89; La 0.94 2.49 0.26; La -1.81 1.17 -1.97; Al 2.78 -1.40 0.56; O 1.72 -2.26 1.70; La -2.48 -2.23 -0.10; O -1.96 -1.40 2.51; O -0.72 3.23 -1.17; Al -0.07 -1.80 -3.05; La 2.51 0.47 -2.52"}}}, "+1": {"mean_from_its_crystal_eV": {"r²SCAN": 2.67, "r²SCAN+rVV10": 2.55, "PBEsol": 3.07}, "mean_from_the_free_atom_eV": {"r²SCAN": -3.6, "r²SCAN+rVV10": -4.12, "PBEsol": -4.69, "HSE06": -3.07, "DD-PBE0": -3.08}, "r²SCAN_lowest_sites": {"cell 1": {"from_its_crystal_eV": 2.79, "film's_bonds_changed": {"broken": {"Al–O": 1, "La–O": 9}, "made": {"La–O": 14}}, "neighbours_Å": "O 2.13, O 2.16, O 2.17, O 2.29, O 2.40", "guest's_Bader_charge_e": 0.68, "cell's_moment_μB": 1.0, "guest's_Hirshfeld_moment_μB": 0.78, "highest_filled_level": {"over_the_film's_valence_edge_eV": 2.26, "share_on_the_guest": 0.76}, "lowest_empty_level": {"over_the_film's_valence_edge_eV": 3.61, "share_on_the_guest": 0.53}, "atoms_within_3.6_Å_of_the_guest_xyz": "O 0.66 -0.74 1.89; O 0.02 -1.81 -1.17; O -0.38 1.75 1.22; O -0.33 0.88 -2.09; O -2.37 -0.30 -0.12; La -1.63 2.43 -0.56; La -1.50 -1.48 2.36; La 1.79 2.15 1.66; La -1.98 -0.81 -2.53; Al 2.23 -1.47 2.03; Al 1.09 1.74 -2.65; O 1.62 2.71 -1.28; Al -0.86 -3.27 -0.75"}, "cell 2": {"from_its_crystal_eV": 2.55, "charge_correction_in_that_eV": 0.09, "film's_bonds_changed": {"broken": {"La–O": 3}, "made": {"La–O": 3}}, "neighbours_Å": "O 1.94, O 2.06, O 2.13, O 2.13, La 2.75", "guest's_Bader_charge_e": 0.59, "cell's_moment_μB": 1.0, "guest's_Hirshfeld_moment_μB": 0.84, "highest_filled_level": {"over_the_film's_valence_edge_eV": 1.9, "share_on_the_guest": 0.62}, "lowest_empty_level": {"over_the_film's_valence_edge_eV": 3.12, "share_on_the_guest": 0.69}, "atoms_within_3.6_Å_of_the_guest_xyz": "O -0.12 -0.69 -1.81; O 2.05 0.13 -0.15; O -0.21 1.03 1.85; O -2.13 -0.05 0.12; Al -1.74 0.17 1.83; La 0.78 2.62 0.29; Al 2.63 -1.37 0.60; La -2.01 1.16 -1.99; O 1.52 -2.20 1.71; La 2.18 0.51 -2.54; O -0.93 3.17 -1.16"}}}, "+2": {"mean_from_its_crystal_eV": {"r²SCAN": 2.39, "r²SCAN+rVV10": 2.22, "PBEsol": 2.99}, "mean_from_the_free_atom_eV": {"r²SCAN": -3.88, "r²SCAN+rVV10": -4.45, "PBEsol": -4.78, "HSE06": -3.52, "DD-PBE0": -3.64}, "r²SCAN_lowest_sites": {"cell 1": {"from_its_crystal_eV": 2.37, "charge_correction_in_that_eV": 0.21, "film's_bonds_changed": {"broken": {"Al–O": 1, "La–O": 9}, "made": {"La–O": 13}}, "neighbours_Å": "O 2.03, O 2.05, O 2.10, O 2.19, O 2.42", "guest's_Bader_charge_e": 1.1, "cell's_moment_μB": 2.0, "guest's_Hirshfeld_moment_μB": 1.62, "highest_filled_level": {"over_the_film's_valence_edge_eV": 1.51, "share_on_the_guest": 0.7}, "lowest_empty_level": {"over_the_film's_valence_edge_eV": 2.67, "share_on_the_guest": 0.72}, "atoms_within_3.6_Å_of_the_guest_xyz": "O 0.56 -0.81 1.78; O 0.05 -1.73 -1.10; O -0.36 1.78 1.06; O -0.35 0.97 -1.94; O -2.40 -0.18 -0.18; La -1.81 2.58 -0.56; La -1.59 -1.48 2.45; Al 2.19 -1.39 2.02; La -2.03 -0.70 -2.56; Al 1.05 1.82 -2.60; La 1.79 2.34 1.58; Al -0.89 -3.19 -0.75; O 1.62 2.80 -1.23"}, "cell 2": {"from_its_crystal_eV": 2.41, "charge_correction_in_that_eV": 0.37, "film's_bonds_changed": {"broken": {"Al–O": 2, "La–O": 9}, "made": {"Al–O": 3, "La–O": 12}}, "neighbours_Å": "O 1.97, O 2.00, O 2.01, O 2.08", "guest's_Bader_charge_e": 1.02, "cell's_moment_μB": 2.0, "guest's_Hirshfeld_moment_μB": 1.63, "highest_filled_level": {"over_the_film's_valence_edge_eV": 1.4, "share_on_the_guest": 0.68}, "lowest_empty_level": {"over_the_film's_valence_edge_eV": 2.65, "share_on_the_guest": 0.69}, "atoms_within_3.6_Å_of_the_guest_xyz": "O -0.83 1.41 1.09; O -0.96 -1.37 1.10; O 1.10 1.15 -1.22; O 0.85 -1.54 -1.11; Al 1.85 -0.32 -1.88; Al 0.25 -2.31 1.97; La -1.38 -2.59 -1.12; O -3.18 -0.32 -0.68; La -2.18 0.05 2.70; La -2.29 2.68 -0.17"}}}, "+3": {"mean_from_its_crystal_eV": {"r²SCAN": 2.92, "r²SCAN+rVV10": 2.71, "PBEsol": 3.46}, "mean_from_the_free_atom_eV": {"r²SCAN": -3.35, "r²SCAN+rVV10": -3.96, "PBEsol": -4.31, "HSE06": -3.08, "DD-PBE0": -3.24}, "r²SCAN_lowest_sites": {"cell 1": {"from_its_crystal_eV": 2.83, "charge_correction_in_that_eV": 0.64, "film's_bonds_changed": {"broken": {"Al–O": 1, "La–O": 9}, "made": {"La–O": 13}}, "neighbours_Å": "O 1.95, O 1.96, O 2.00, O 2.20, O 2.30", "guest's_Bader_charge_e": 1.48, "cell's_moment_μB": 3.0, "guest's_Hirshfeld_moment_μB": 2.25, "highest_filled_level": {"over_the_film's_valence_edge_eV": 0.38, "share_on_the_guest": 0.67}, "lowest_empty_level": {"over_the_film's_valence_edge_eV": 1.67, "share_on_the_guest": 0.67}, "atoms_within_3.6_Å_of_the_guest_xyz": "O 0.07 -1.64 -1.04; O -0.25 1.70 0.95; O 0.60 -0.77 1.74; O -0.29 0.98 -1.94; O -2.29 -0.06 -0.24; La -1.76 2.67 -0.62; Al 2.25 -1.34 2.00; La -1.54 -1.51 2.51; Al -0.85 -3.15 -0.75; La -2.00 -0.64 -2.64; Al 1.10 1.86 -2.62; La 1.92 2.45 1.62; O 1.66 2.84 -1.25"}, "cell 2": {"from_its_crystal_eV": 3.02, "charge_correction_in_that_eV": 0.83, "film's_bonds_changed": {"broken": {"Al–O": 2, "La–O": 9}, "made": {"Al–O": 3, "La–O": 12}}, "neighbours_Å": "O 1.89, O 1.94, O 1.95, O 2.00", "guest's_Bader_charge_e": 1.4, "cell's_moment_μB": 3.0, "guest's_Hirshfeld_moment_μB": 2.21, "highest_filled_level": {"over_the_film's_valence_edge_eV": -0.27, "share_on_the_guest": 0.74}, "lowest_empty_level": {"over_the_film's_valence_edge_eV": 1.55, "share_on_the_guest": 0.7}, "atoms_within_3.6_Å_of_the_guest_xyz": "O -0.81 1.40 0.97; O -0.95 -1.36 1.01; O 1.05 1.13 -1.19; O 0.75 -1.49 -1.10; Al 1.79 -0.33 -1.94; Al 0.19 -2.35 1.93; La -1.50 -2.70 -1.21; O -3.23 -0.35 -0.73; La -2.26 0.02 2.66"}}}, "+4": {"mean_from_its_crystal_eV": {"r²SCAN": 4.13, "r²SCAN+rVV10": 3.91, "PBEsol": 4.14}, "mean_from_the_free_atom_eV": {"r²SCAN": -2.15, "r²SCAN+rVV10": -2.76, "PBEsol": -3.63, "HSE06": -2.06, "DD-PBE0": -2.19}, "r²SCAN_lowest_sites": {"cell 1": {"from_its_crystal_eV": 4.45, "charge_correction_in_that_eV": 1.47, "film's_bonds_changed": {"broken": {"La–O": 7}, "made": {"La–O": 6}}, "neighbours_Å": "O 1.94, O 1.95, O 1.98, O 2.12, O 2.18, O 2.19", "guest's_Bader_charge_e": 1.81, "cell's_moment_μB": 2.0, "guest's_Hirshfeld_moment_μB": 1.42, "highest_filled_level": {"over_the_film's_valence_edge_eV": 0.36, "share_on_the_guest": 0.57}, "lowest_empty_level": {"over_the_film's_valence_edge_eV": 1.37, "share_on_the_guest": 0.63}, "atoms_within_3.6_Å_of_the_guest_xyz": "O -0.15 -1.83 0.60; O 0.75 0.00 -1.79; O 1.84 0.25 0.67; O -0.93 0.26 1.89; O -1.97 -0.49 -0.81; O 0.04 2.18 -0.18; La -2.38 1.82 -0.76; La 2.17 -1.98 1.64; La 3.01 0.75 -1.52; La -2.59 -1.64 1.67; Al -0.30 3.36 1.11; Al -2.10 1.47 2.48; O 1.82 -2.88 -1.12; Al -2.41 -1.47 -2.21"}, "cell 2": {"from_its_crystal_eV": 3.81, "charge_correction_in_that_eV": 1.45, "film's_bonds_changed": {"broken": {"Al–O": 1, "La–O": 19}, "made": {"Al–O": 1, "La–O": 12}}, "neighbours_Å": "O 1.83, O 1.96, O 1.97, O 1.99, O 2.10", "guest's_Bader_charge_e": 1.71, "cell's_moment_μB": 2.0, "guest's_Hirshfeld_moment_μB": 1.35, "highest_filled_level": {"over_the_film's_valence_edge_eV": 0.58, "share_on_the_guest": 0.63}, "lowest_empty_level": {"over_the_film's_valence_edge_eV": 1.71, "share_on_the_guest": 0.6}, "atoms_within_3.6_Å_of_the_guest_xyz": "O -0.61 -1.72 -0.19; O 1.93 0.21 -0.27; O 0.28 1.12 1.60; O -0.20 0.43 -1.93; O -2.00 0.57 0.26; Al -1.48 1.07 1.88; O 1.65 -1.65 1.87; Al 2.77 -0.95 0.73; Al -0.06 -0.71 -3.27; La -2.40 1.68 -1.87; La -3.07 -1.58 0.47; La 2.34 1.32 -2.27; O -2.19 -0.26 2.81"}}}}, "run_times": ["the guest's starting places, by geometry alone, 2 runs: 7 to 9 s each on 4 vCPUs (AMD EPYC).", "relaxations with a learned potential, and not DFT, 24 runs (106 atoms): 3 to 17 s each on one shared H100.", "relaxations at each charge, in r²SCAN at the searches' cutoff, in our DFT code, 2 runs (106 atoms): 376 to 442 s each on one H200.", "relaxations at each charge, in r²SCAN at the searches' cutoff, in our DFT code, 12 runs (106 atoms): 856 to 3,119 s each on 4 vCPUs (AMD EPYC, Intel Xeon).", "relaxations of the film with the guest taken out, in r²SCAN at the searches' cutoff, in our DFT code, 6 runs (105 atoms): 283 to 1,150 s each on 4 vCPUs (AMD EPYC 9755, Intel Xeon).", "single points in r²SCAN, with the search for lower states, in our DFT code, 6 runs (105 atoms): 62 to 315 s each on 8 vCPUs (AMD EPYC 9755).", "single points in r²SCAN, then r²SCAN+rVV10, then PBEsol, with the search for lower states, in our DFT code, 14 runs (105 to 106 atoms): 85 to 819 s each on 8 vCPUs (AMD EPYC, AMD EPYC 9755, Intel Xeon).", "single points in HSE06, then DD-PBE0, with the search for lower states, in our DFT code, 2 runs (105 atoms): 16 to 19 s each on one H200.", "single points in HSE06, then DD-PBE0, with the search for lower states, in our DFT code, 11 runs (106 atoms): 32 to 63 s each on one H100.", "single points in HSE06, then DD-PBE0, with the search for lower states, in our DFT code (106 atoms): 1,295 s on 16 vCPUs (Intel Xeon).", "the free atom in r²SCAN, in our DFT code (1 atoms): 29 s on 8 vCPUs (AMD EPYC).", "the free atom in r²SCAN+rVV10, in our DFT code (1 atoms): 34 s on 8 vCPUs (AMD EPYC).", "the free atom in PBEsol, in our DFT code (1 atoms): 9 s on 8 vCPUs (AMD EPYC).", "the free atom in HSE06, in our DFT code (1 atoms): 70 s on 8 vCPUs (AMD EPYC).", "the free atom in DD-PBE0, in our DFT code (1 atoms): 130 s on 8 vCPUs (AMD EPYC).", "the guest's own crystal, relaxed in r²SCAN, in our DFT code (2 atoms): 16 s on 8 vCPUs (AMD EPYC).", "the guest's own crystal, relaxed in r²SCAN+rVV10, in our DFT code (2 atoms): 17 s on 8 vCPUs (AMD EPYC).", "the guest's own crystal, relaxed in PBEsol, in our DFT code (2 atoms): 9 s on 8 vCPUs (AMD EPYC)."]}